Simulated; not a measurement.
{"formula": "CuAl3As2Se2", "space_group": "P-4m2", "property": "point defect", "of": {"defect": "O on As's site"}, "method": {"name": "HSE06 supercell at one k-point, with the atoms held where r²SCAN left them after a search in PBEsol, and corrected for its size", "program": "VASP 6.6.1, with our DFT code for the band gap and the permittivities, and pydefect 0.10.1 for the correction", "known_error": "Twenty donors' levels were 0.13 eV from measured ones on average, but the eight deeper than 0.1 eV were 0.3 off and the worst 1.2."}, "notes": ["Charges from +1 to −1 were calculated, in a supercell of 64 atoms whose images lie 11.2 Å apart. There, at one mean-value k-point, away from Γ, VASP relaxed nine defect structures with PBEsol, and then, with r²SCAN, the best at each charge that the defect held. A relaxation stops, often at its first step in the second functional, once it is predicted to gain under 4 meV more in the first or 8 meV in the second, and that gain is counted. One that runs out of steps may have up to 50 meV left. The size correction (after Kumagai and Oba) uses a static permittivity of 9.4 to 9.7 by axis.", "Only the nearest neighbours are listed, so longer bonds may be left out.", "The remaining notes are on the crystal's structure and ground state.", "r²SCAN puts Cu's and Ag's filled d levels too high, so such a compound's gap is typically 0.6 to 1.1 eV too narrow, and can close."], "values": {"host_band_gap_eV": 2.03, "stable_charges": [1, -1], "further_charges_may_be_stable": true, "transition_levels": [{"charges": "+1/-1", "above_valence_band_eV": 1.04, "below_conduction_band_eV": 0.99}]}, "structure": {"cell": {"a": 3.972, "c": 11.271}, "sites": [["Cu", "1a", 0, 0, 0], ["Al", "1d", 0, 0, 0.5], ["Al", "2f", 0.5, 0.5, 0.2469], ["As", "2g", 0, 0.5, 0.3728], ["Se", "2g", 0, 0.5, 0.8779]], "relaxed_in": "r²SCAN", "starting_structure": "a calculated one, made by putting other elements into a structure from the Materials Project or the Crystallography Open Database and relaxing it with the learned potential PET-OMat"}, "ground_state": {"method": "r²SCAN", "program": "our DFT code", "energy_above_hull_meV_per_atom": 10, "magnetic_order": "none"}, "notes_on_the_results": {"notes": ["VASP then ran HSE06 on three of the defect's structures and on the perfect cell, with the atoms held. Those are the states that were stable in r²SCAN or might become so, and the hybrid hasn't tested any other charge. The valence-band top is the perfect cell's highest level, moved by r²SCAN's step from its k-point to the true top, and the gap of 2.0 eV is HSE06's by our DFT code.", "As the Fermi level rises through the gap, the defect's charge goes from +1 to −1. (+1/−1) lies 1.04 eV above the valence-band top and 0.99 eV below the conduction-band bottom. It takes more than one electron at once, but there the charge 0 lies 0.02 eV higher, so near that a negative U isn't shown.", "Counting from the valence-band top, the study from r²SCAN's energies, in the same gap, has (+1/0) at 1.02 eV; (0/−1) at 1.05 eV.", "At a charge of +1, it has 3 Al at 1.92 Å, where As had 4 Al at 2.45 Å (of which 1 Al is now 3.58 Å away), and lies 0.6 Å off the site. At a charge of −1, it has 3 Al at 1.83 to 1.99 Å, where As had 4 Al at 2.45 Å (of which 1 Al is now 3.12 Å away), and lies 0.9 Å off the site, and one Al atom has moved 0.9 Å towards the defect's site."]}, "run_times": {"this_property": ["Our DFT code, r²SCAN single point (8 atoms, 50 k-points): 8 s on 4 vCPUs (AMD EPYC).", "Our DFT code, HSE06 single point with band energies (8 atoms, 147 k-points, bands at 3 k-points): 88 s on 16 vCPUs (AMD EPYC).", "Our DFT code, r²SCAN single point with band energies (8 atoms, 150 k-points, bands at 4 k-points): 13 s on 4 vCPUs (AMD EPYC).", "Our DFT code, r²SCAN DFPT Γ-point phonons, permittivity and Born charges with their ground state (8 atoms, 128 k-points, further k-points of its own for the field's response): 41 s on 16 vCPUs (AMD EPYC).", "pydefect, finite-size charge corrections, 9 runs: 2 to 3 s each on 4 vCPUs (AMD EPYC), summing to 22 s.", "Its runs, timed or not, include those on the perfect crystal, and the semilocal search for the defect's structures."]}}